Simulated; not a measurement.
{"formula": "LaIrF6", "space_group": "P-31c", "property": "relaxed structure and formation energy", "method": {"name": "r²SCAN", "program": "our DFT code", "known_error": "On oxides and halides in our tests, it missed measured formation enthalpies by 0.07 eV per atom and volumes by 1% on average. Its competing phases and elements may have used any of our builds. Put on one zero, their energies agreed within 0.13 meV per atom in nine of ten, but about one magnetic run in fifty ended in another state."}, "notes": ["The values with spin–orbit coupling rest on a further run, with no atom moved. All the others leave it out. In our tests on six compounds, our DFT code and VASP differed by 0.01 eV per atom on average in the coupling's effect on the formation energy.", "The hull is built from a list of measured and predicted phases of these elements, in the same method. Most of those were relaxed by a learned potential and then loosely by DFT, which in a few left the potential's cell as it was.", "In our tests the cohesive energies of 22 transition metals missed by 0.4 eV per atom on average, and a compound carries its elements' errors in proportion.", "The formation energy is relative to double hcp La, fcc Ir and F₂ molecules.", "Our list of phases has no other structure of this formula, so none was compared.", "In our tests on compounds of Rh, Ir, Pd, Pt or Au with oxygen or a halogen, the gap in r²SCAN was typically 30 to 50% narrower than HSE06's, which may itself be too wide.", "With spin–orbit coupling a gap in r²SCAN is usually too narrow, so it needn't be nearer the real one than the gap without."], "values": {"formation_energy_eV_per_atom": -2.931, "energy_above_hull_meV_per_atom": 92, "cohesive_energy_eV_per_atom": 4.97, "band_gap_eV": 3.0, "gap_is_direct": true, "least_direct_gap_eV": 3.0, "density_g_per_cm3": 5.85, "volume_Å3_per_atom": 15.8, "magnetic_order": "none", "formation_energy_with_spin_orbit_eV_per_atom": -2.946, "band_gap_with_spin_orbit_eV": 2.68, "least_direct_gap_with_spin_orbit_eV": 2.68, "dimensions_of_bonding": 3, "is_polar": false, "nearest_neighbours_Å": {"Ir–F": 2.01, "La–F": 2.35}, "neighbours": {"La": "6 F at 2.35 Å [LaF₆ octahedron, angles 87 to 95°]", "Ir": "6 F at 2.01 Å [IrF₆ octahedron]", "F": "1 Ir at 2.01 Å and 1 La at 2.35 Å"}, "lowest_mixture_of_other_formulas": [{"formula": "LaIrF7", "space_group": "P2_1/c", "share_of_atoms": 0.844, "formation_energy_eV_per_atom": -2.915, "structure_is_by_analogy": true}, {"formula": "LaF3", "space_group": "P-3c1", "share_of_atoms": 0.125, "formation_energy_eV_per_atom": -4.508, "structure_is_from": "the Materials Project"}, {"formula": "Ir", "share_of_atoms": 0.031}], "energy_above_that_mixture_meV_per_atom": 92}, "structure": {"cell": {"a": 5.308, "c": 10.363}, "sites": [["La", "2c", "1/3", "2/3", 0.25], ["Ir", "2b", 0, 0, 0], ["F", "12i", -0.0108, 0.2949, 0.1174]], "relaxed_in": "r²SCAN", "before_relaxation": {"source": "a calculated one from the Alexandria database", "space_group": "P-31c", "cell": {"a": 5.508, "c": 10.315}, "sites": [["La", "2c", "1/3", "2/3", 0.25], ["Ir", "2b", 0, 0, 0], ["F", "12i", 0.012, 0.3024, 0.1166]]}}, "notes_on_the_results": {"notes": ["DFT reaches this structure both by itself and after a learned potential has taken the relaxation's first steps. No distortion of lower symmetry was looked for, except any that an order of spins or orbitals brings, so the crystal may be unstable against one.", "Through its 6 F, La shares corners with 6 Ir. Through its 6 F, Ir shares corners with 6 La.", "No moments survive from a start with parallel spins.", "The band gap is direct, at M. The conduction bands are as low at a point near k = (0.21, 0.17, 0.25), to within 0.01 eV. Here k is in the reciprocal axes of the conventional cell."]}, "run_times": {"relaxation_and_ground_state": ["The learned potential PET-MAD, first guess at the structure, which DFT may not use (16 atoms): 15 s on 4 vCPUs (AMD EPYC).", "Our DFT code, r²SCAN single point, 4 runs (16 atoms): from 6 s (32 k-points) to 15 s (196 k-points) on 4 vCPUs (AMD EPYC), summing to 48 s.", "Our DFT code, r²SCAN relaxation, 2 runs (16 atoms): 11 s (48 k-points, 7 steps) and 17 s (32 k-points, 6 steps) on 4 vCPUs (AMD EPYC).", "Our DFT code, r²SCAN single point with band energies (16 atoms, 48 k-points, bands at 37 k-points): 11 s on 4 vCPUs (AMD EPYC).", "Our DFT code, r²SCAN single point with band energies (16 atoms, 48 k-points, bands at 51 k-points): 7 s on 16 vCPUs (AMD EPYC).", "Our DFT code, r²SCAN+SOC single point with band energies, 2 runs (16 atoms, 32 k-points): 8 s (bands at 11 k-points) and 9 s (with a search for the band edges over many further k-points) on 16 vCPUs (AMD EPYC).", "Together these used 13 vCPU-minutes."]}}